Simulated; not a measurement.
{"material": "Ta₃Au on Si(111)", "family": "metallic compounds on silicon and germanium", "design": {"semiconductor": "Si", "face": "(111)", "contact": "Ta3Au"}, "name": "Ta₃Au on Si(111)", "semiconductor": "Si", "semiconductor_face": "(111)", "contact": "Ta3Au", "contact_structure": "relaxed from COD 1510309", "contact_space_group": "Pm-3n", "spin": "none, so any magnetic order is left out", "terminating_element": null, "segregated_element": null, "method": "Periodic cells of alternating semiconductor and contact, each with two interfaces and its own orientation of the contact, which takes the strain. The learned potential PET-MAD chose each cell's endings and arrangement. Our DFT code then relaxed all but the semiconductor's middle in r²SCAN (PAW, 480 eV). A barrier joins r²SCAN's Fermi level to the bulk's HSE06 band edges through the electrostatic potential in that middle, with spin–orbit coupling in the valence edge. It and the interface energy are means of the cell's two interfaces. The interface energy is against the bulk semiconductor and the strained contact, whose strain energy is the learned potential's, at the chemical potentials given, which are in the middle of any range that is left free, and against the pure element for any added atoms. That with no reservoir has each cell at the potentials that favour it least, of those that the two crystals allow. A relaxation has settled once its forces are under 0.12 eV/Å and the next step promises under 0.03 eV, or once they are under 0.35 eV/Å and two steps have gained under 0.03 eV.", "check_against_measurements": {"summary": "This method failed its comparison with measurements on such contacts. Against published barriers of 12 compound contacts on Si and Ge, half of them sputtered nitrides and most with one reading, it was 0.30 eV off (root mean square). The difference between two contacts was 0.36 eV off, which is worse than the 0.26 eV of predicting none, and had the right sign in only 7 of 18 pairs that differ by 0.2 eV or more. Three of the nitrides, including the worst miss, had an amorphous layer at the interface, which the calculation lacks, but it fails without them too. SiGe and interface energies are unchecked. So these values are this method's, and aren't known to be a real contact's.", "properties": {}}, "notes": ["every interface is clean and at 0 K; the search lets the outer 3 to 4 Å of each crystal mix, which for a reactive metal can take up most or all of the contact, as that may be only 11 Å thick", "the search is short and can miss the lowest arrangement, and the barriers have no image lowering or band bending", "the k-mesh is shifted to leave out the zone's centre, so states at a band's very edge aren't sampled; a negative barrier means that the Fermi level lies in the band, and its size is rough", "VASP supplied the band edges' small steps from the k-mesh to the true extrema, and the spin–orbit shift"], "caution": "Some of these results are doubtful; see the notes after them.", "electron_barrier_eV": 0.39, "hole_barrier_eV": 0.73, "hse06_band_gap_eV": 1.12, "interface_energy_J_per_m2": 0.55, "interface_energy_with_no_reservoir_J_per_m2": 0.55, "values_are": "means over the cells", "cells_without_a_result": 0, "barrier_standard_error_eV": 0.1, "barrier_standard_error_is": "from these cells' scatter", "chemical_potentials_against_the_elements_eV": {"Si": 0.0, "Ta": -0.04, "Au": -0.12}, "cells": [{"contact_face": "(111)", "contact_strains_percent": [4.4, 4.4], "area_angstrom2": 51.3, "formula": "Au10Si59Ta32", "electron_barrier_eV": 0.49, "hole_barrier_eV": 0.63, "interface_energy_J_per_m2": 0.55, "rough_electron_barriers_at_the_semiconductors_upper_and_lower_faces_from_the_field_in_its_middle_eV": [0.38, 0.6], "depth_of_the_deepest_atom_whose_bonding_differs_from_the_bulks_angstrom": 6.3, "k_mesh": [4, 4, 1], "largest_force_eV_per_angstrom": 0.053, "relaxation_settled": true, "thickest_mixed_layer_angstrom": 2.2, "contact_atoms": 42, "contact_atoms_over_3.6_angstrom_from_the_semiconductors": 23, "structure_from_the_learned_potential": {"lattice_angstrom": [[7.693, 0.0, 0.0], [-3.846, 6.662, 0.0], [1.819, -1.552, 36.425]], "species": ["Au", "Ta", "Ta", "Ta", "Au", "Ta", "Ta", "Ta", "Au", "Si", "Si", "Si", "Si", "Ta", "Si", "Si", "Si", "Si", "Si", "Si", "Si", "Si", "Si", "Si", "Si", "Si", "Si", "Si", "Si", "Si", "Si", "Si", "Si", "Si", "Si", "Si", "Si", "Si", "Si", "Si", "Si", "Si", "Si", "Si", "Si", "Si", "Si", "Si", "Si", "Si", "Si", "Si", "Si", "Si", "Si", "Si", "Si", "Si", "Si", "Si", "Si", "Si", "Si", "Ta", "Ta", "Si", "Si", "Ta", "Si", "Si", "Si", "Ta", "Si", "Au", "Ta", "Ta", "Ta", "Au", "Ta", "Ta", "Ta", "Au", "Ta", "Ta", "Ta", "Au", "Ta", "Ta", "Ta", "Au", "Ta", "Ta", "Ta", "Au", "Ta", "Ta", "Ta", "Au", "Ta", "Ta", "Ta"], "cartesian_positions_angstrom": [[1.773, 3.697, -14.52], [0.883, 1.026, -13.925], [4.571, 4.253, -13.903], [-0.142, 5.893, -13.896], [5.708, 1.448, -13.307], [3.014, 2.017, -12.349], [-0.242, 3.668, -12.323], [2.501, 5.309, -12.272], [-2.127, 5.958, -11.762], [4.921, 3.498, -11.408], [0.283, 6.359, -11.311], [0.567, 1.537, -11.226], [1.823, 3.494, -10.536], [5.718, 1.373, -10.254], [3.662, 6.111, -10.194], [0.07, 6.69, -8.455], [5.765, 3.298, -8.383], [1.882, 3.348, -8.215], [7.716, -0.038, -7.99], [-0.036, 4.479, -7.515], [2.014, 1.112, -7.492], [3.856, 4.344, -7.429], [5.743, 1.118, -7.43], [1.923, 1.11, -5.104], [0.0, 4.442, -5.104], [5.77, 1.11, -5.104], [3.846, 4.442, -5.104], [3.846, 2.221, -4.318], [1.923, 5.552, -4.318], [0.0, 2.221, -4.318], [-1.923, 5.552, -4.318], [3.846, 2.221, -1.963], [1.923, 5.552, -1.963], [0.0, 2.221, -1.963], [-1.923, 5.552, -1.963], [-1.923, 3.331, -1.178], [-3.846, 6.662, -1.178], [1.923, 3.331, -1.178], [0.0, 6.662, -1.178], [-1.923, 3.331, 1.178], [-3.846, 6.662, 1.178], [1.923, 3.331, 1.178], [0.0, 6.662, 1.178], [0.0, 4.442, 1.963], [1.923, 1.11, 1.963], [3.846, 4.442, 1.963], [5.77, 1.11, 1.963], [0.0, 4.442, 4.318], [1.923, 1.11, 4.318], [3.846, 4.442, 4.318], [5.77, 1.11, 4.318], [1.923, 5.552, 5.104], [3.846, 2.221, 5.104], [-1.923, 5.552, 5.104], [0.0, 2.221, 5.104], [-0.742, 6.253, 7.114], [4.005, 1.756, 7.355], [1.333, 4.96, 7.443], [-2.816, 5.165, 7.497], [0.378, 2.553, 7.456], [3.26, 6.676, 8.364], [2.667, 3.247, 8.411], [5.92, 2.057, 8.594], [-0.802, 4.514, 9.044], [1.931, 0.845, 9.085], [4.5, 4.415, 9.975], [4.332, 0.522, 10.125], [2.0, 5.018, 10.08], [0.594, 2.745, 10.231], [7.443, 0.218, 10.69], [2.986, 2.653, 11.043], [5.748, 2.483, 11.15], [-1.642, 6.145, 11.286], [-0.056, 4.41, 12.033], [4.138, 4.832, 12.516], [5.581, 0.07, 12.506], [0.921, 1.471, 12.517], [3.642, 2.13, 13.388], [-1.32, 5.994, 13.977], [-1.149, 2.637, 13.992], [1.713, 4.461, 14.052], [3.595, 6.619, 14.755], [4.639, 3.911, 15.398], [1.599, 2.146, 15.39], [4.594, 0.396, 15.405], [-0.232, 4.379, 16.165], [-2.073, 6.587, 16.816], [2.62, 4.867, 16.853], [6.457, 1.684, 16.84], [3.604, 2.152, 17.533], [0.773, 6.111, 18.278], [-2.248, 4.38, 18.272], [0.772, 2.655, 18.269], [3.619, 6.614, 19.005], [5.574, 2.173, 19.71], [2.626, 0.432, 19.71], [2.629, 3.863, 19.725], [-0.242, 4.37, 20.377], [0.786, 1.691, 21.16], [1.583, 6.614, 21.152], [4.625, 4.85, 21.173]]}, "structure_relaxed_in_r2scan": {"lattice_angstrom": [[7.693, 0.0, 0.0], [-3.846, 6.662, 0.0], [1.817, -1.622, 36.451]], "species": ["Au", "Ta", "Ta", "Ta", "Au", "Ta", "Ta", "Ta", "Au", "Si", "Si", "Si", "Si", "Ta", "Si", "Si", "Si", "Si", "Si", "Si", "Si", "Si", "Si", "Si", "Si", "Si", "Si", "Si", "Si", "Si", "Si", "Si", "Si", "Si", "Si", "Si", "Si", "Si", "Si", "Si", "Si", "Si", "Si", "Si", "Si", "Si", "Si", "Si", "Si", "Si", "Si", "Si", "Si", "Si", "Si", "Si", "Si", "Si", "Si", "Si", "Si", "Si", "Si", "Ta", "Ta", "Si", "Si", "Ta", "Si", "Si", "Si", "Ta", "Si", "Au", "Ta", "Ta", "Ta", "Au", "Ta", "Ta", "Ta", "Au", "Ta", "Ta", "Ta", "Au", "Ta", "Ta", "Ta", "Au", "Ta", "Ta", "Ta", "Au", "Ta", "Ta", "Ta", "Au", "Ta", "Ta", "Ta"], "cartesian_positions_angstrom": [[1.752, 3.809, -14.548], [0.89, 1.175, -13.938], [4.512, 4.389, -13.92], [-0.098, 6.041, -13.854], [5.763, 1.593, -13.278], [3.061, 2.19, -12.349], [-0.151, 3.842, -12.286], [2.375, 5.487, -12.282], [-2.094, 6.047, -11.778], [4.988, 3.618, -11.454], [0.206, 6.514, -11.003], [0.64, 1.694, -11.221], [1.931, 3.63, -10.52], [5.818, 1.551, -10.343], [3.674, 6.264, -10.265], [0.048, 6.666, -8.474], [5.788, 3.339, -8.363], [1.914, 3.372, -8.214], [7.704, -0.003, -8.036], [-0.009, 4.481, -7.495], [2.004, 1.124, -7.506], [3.877, 4.381, -7.426], [5.726, 1.157, -7.44], [1.923, 1.11, -5.104], [0.0, 4.442, -5.104], [5.77, 1.11, -5.104], [3.846, 4.442, -5.104], [3.846, 2.221, -4.318], [1.923, 5.552, -4.318], [0.0, 2.221, -4.318], [-1.923, 5.552, -4.318], [3.846, 2.221, -1.963], [1.923, 5.552, -1.963], [0.0, 2.221, -1.963], [-1.923, 5.552, -1.963], [-1.923, 3.331, -1.178], [-3.846, 6.662, -1.178], [1.923, 3.331, -1.178], [0.0, 6.662, -1.178], [-1.923, 3.331, 1.178], [-3.846, 6.662, 1.178], [1.923, 3.331, 1.178], [0.0, 6.662, 1.178], [0.0, 4.442, 1.963], [1.923, 1.11, 1.963], [3.846, 4.442, 1.963], [5.77, 1.11, 1.963], [0.0, 4.442, 4.318], [1.923, 1.11, 4.318], [3.846, 4.442, 4.318], [5.77, 1.11, 4.318], [1.923, 5.552, 5.104], [3.846, 2.221, 5.104], [-1.923, 5.552, 5.104], [0.0, 2.221, 5.104], [-0.782, 6.309, 7.111], [4.015, 1.799, 7.364], [1.3, 5.04, 7.451], [-2.817, 5.208, 7.524], [0.396, 2.622, 7.492], [3.262, 6.756, 8.344], [2.674, 3.327, 8.353], [5.917, 2.138, 8.614], [-0.811, 4.574, 9.084], [1.962, 0.947, 9.124], [4.478, 4.526, 9.942], [4.428, 0.642, 10.114], [1.991, 5.086, 10.054], [0.583, 2.8, 10.232], [7.401, 0.364, 10.65], [3.02, 2.677, 11.028], [5.757, 2.612, 11.173], [-1.715, 6.095, 11.252], [-0.037, 4.49, 12.069], [3.964, 4.905, 12.445], [5.634, 0.181, 12.556], [0.974, 1.46, 12.534], [3.659, 2.223, 13.415], [-1.343, 6.014, 14.012], [-1.08, 2.682, 14.076], [1.686, 4.591, 14.153], [3.613, 6.651, 14.763], [4.654, 3.947, 15.467], [1.612, 2.2, 15.419], [4.573, 0.456, 15.466], [-0.244, 4.43, 16.222], [-2.076, 6.645, 16.855], [2.637, 4.938, 16.87], [6.492, 1.721, 16.864], [3.618, 2.226, 17.583], [0.76, 6.144, 18.32], [-2.189, 4.457, 18.346], [0.761, 2.739, 18.302], [3.623, 6.657, 19.047], [5.574, 2.195, 19.751], [2.608, 0.501, 19.756], [2.611, 3.916, 19.759], [-0.214, 4.43, 20.457], [0.755, 1.751, 21.174], [1.609, 6.65, 21.204], [4.62, 4.88, 21.193]]}}, {"contact_face": "(111)", "contact_strains_percent": [4.4, 4.4], "area_angstrom2": 51.3, "formula": "Au11Si59Ta33", "electron_barrier_eV": 0.29, "hole_barrier_eV": 0.83, "interface_energy_J_per_m2": 0.54, "depth_of_the_deepest_atom_whose_bonding_differs_from_the_bulks_angstrom": 4.0, "k_mesh": [4, 4, 1], "largest_force_eV_per_angstrom": 0.09, "relaxation_settled": true, "thickest_mixed_layer_angstrom": 2.4, "contact_atoms": 44, "contact_atoms_over_3.6_angstrom_from_the_semiconductors": 25, "structure_from_the_learned_potential": {"lattice_angstrom": [[7.693, 0.0, 0.0], [-3.846, 6.662, 0.0], [3.453, -0.326, 37.682]], "species": ["Ta", "Ta", "Ta", "Au", "Ta", "Ta", "Ta", "Au", "Ta", "Ta", "Ta", "Si", "Si", "Si", "Si", "Si", "Si", "Si", "Au", "Ta", "Si", "Si", "Si", "Si", "Si", "Si", "Si", "Si", "Si", "Si", "Si", "Si", "Si", "Si", "Si", "Si", "Si", "Si", "Si", "Si", "Si", "Si", "Si", "Si", "Si", "Si", "Si", "Si", "Si", "Si", "Si", "Si", "Si", "Si", "Si", "Si", "Si", "Si", "Si", "Si", "Si", "Si", "Si", "Si", "Si", "Si", "Si", "Si", "Ta", "Ta", "Si", "Si", "Si", "Si", "Au", "Ta", "Ta", "Ta", "Au", "Ta", "Ta", "Ta", "Au", "Ta", "Ta", "Ta", "Au", "Ta", "Ta", "Ta", "Au", "Ta", "Ta", "Ta", "Au", "Ta", "Ta", "Ta", "Au", "Ta", "Ta", "Ta", "Au"], "cartesian_positions_angstrom": [[1.652, 6.606, -15.665], [1.65, 3.105, -15.664], [4.691, 4.787, -15.608], [-1.161, 2.608, -14.879], [0.68, 0.438, -14.314], [-0.227, 5.351, -14.228], [3.638, 2.072, -14.228], [2.678, 4.847, -13.729], [0.942, 2.67, -12.652], [5.522, 0.891, -12.64], [-2.066, 4.158, -12.627], [2.523, 0.358, -12.463], [0.103, 0.177, -11.802], [0.429, 5.153, -11.746], [3.601, 2.605, -11.687], [-0.927, 2.306, -10.735], [4.095, 0.482, -10.479], [1.999, 3.909, -10.459], [4.293, 5.032, -10.242], [1.633, 1.315, -10.046], [-1.832, 3.263, -8.523], [3.849, 6.607, -8.273], [3.886, 0.038, -8.198], [1.884, 3.345, -8.172], [3.93, 4.342, -7.491], [-0.066, 4.44, -7.488], [5.824, 1.142, -7.462], [1.901, 1.067, -7.418], [1.923, 1.11, -5.104], [0.0, 4.442, -5.104], [5.77, 1.11, -5.104], [3.846, 4.442, -5.104], [3.846, 2.221, -4.318], [1.923, 5.552, -4.318], [0.0, 2.221, -4.318], [-1.923, 5.552, -4.318], [3.846, 2.221, -1.963], [1.923, 5.552, -1.963], [0.0, 2.221, -1.963], [-1.923, 5.552, -1.963], [-1.923, 3.331, -1.178], [-3.846, 6.662, -1.178], [1.923, 3.331, -1.178], [0.0, 6.662, -1.178], [-1.923, 3.331, 1.178], [-3.846, 6.662, 1.178], [1.923, 3.331, 1.178], [0.0, 6.662, 1.178], [0.0, 4.442, 1.963], [1.923, 1.11, 1.963], [3.846, 4.442, 1.963], [5.77, 1.11, 1.963], [0.0, 4.442, 4.318], [1.923, 1.11, 4.318], [3.846, 4.442, 4.318], [5.77, 1.11, 4.318], [1.923, 5.552, 5.104], [3.846, 2.221, 5.104], [-1.923, 5.552, 5.104], [0.0, 2.221, 5.104], [-0.028, 2.232, 7.388], [3.861, 2.07, 7.396], [1.873, 5.551, 7.521], [-1.852, 5.447, 7.567], [1.936, 3.206, 7.986], [0.066, 0.053, 8.094], [5.766, 2.95, 8.489], [3.724, 0.069, 8.674], [3.863, 4.401, 9.214], [6.018, 0.02, 10.038], [2.145, 2.505, 10.217], [5.232, 2.345, 10.825], [0.848, 4.654, 10.913], [-3.134, 6.404, 10.965], [-1.545, 4.559, 11.373], [3.357, 0.669, 11.683], [0.214, 2.118, 11.908], [3.22, 4.169, 11.972], [6.075, 0.056, 12.95], [-2.458, 6.282, 13.483], [5.109, 2.819, 13.476], [0.357, 4.442, 13.519], [2.289, 2.303, 14.041], [3.309, 4.983, 14.876], [4.085, 0.088, 14.83], [-0.542, 1.819, 14.843], [-1.579, 4.504, 15.627], [1.291, 3.986, 16.286], [4.246, 2.295, 16.288], [1.303, 0.57, 16.299], [6.113, 0.064, 16.998], [-0.574, 2.781, 17.735], [4.127, 4.506, 17.749], [-0.565, 6.218, 17.73], [2.275, 2.287, 18.46], [5.127, 1.795, 19.159], [0.42, 0.073, 19.152], [1.274, 4.989, 19.168], [-1.568, 4.514, 19.895], [3.266, 0.561, 20.58], [0.271, 2.284, 20.612], [3.266, 4.02, 20.611], [6.111, 0.059, 21.272]]}, "structure_relaxed_in_r2scan": {"lattice_angstrom": [[7.693, 0.0, 0.0], [-3.846, 6.662, 0.0], [3.508, -0.488, 37.69]], "species": ["Ta", "Ta", "Ta", "Au", "Ta", "Ta", "Ta", "Au", "Ta", "Ta", "Ta", "Si", "Si", "Si", "Si", "Si", "Si", "Si", "Au", "Ta", "Si", "Si", "Si", "Si", "Si", "Si", "Si", "Si", "Si", "Si", "Si", "Si", "Si", "Si", "Si", "Si", "Si", "Si", "Si", "Si", "Si", "Si", "Si", "Si", "Si", "Si", "Si", "Si", "Si", "Si", "Si", "Si", "Si", "Si", "Si", "Si", "Si", "Si", "Si", "Si", "Si", "Si", "Si", "Si", "Si", "Si", "Si", "Si", "Ta", "Ta", "Si", "Si", "Si", "Si", "Au", "Ta", "Ta", "Ta", "Au", "Ta", "Ta", "Ta", "Au", "Ta", "Ta", "Ta", "Au", "Ta", "Ta", "Ta", "Au", "Ta", "Ta", "Ta", "Au", "Ta", "Ta", "Ta", "Au", "Ta", "Ta", "Ta", "Au"], "cartesian_positions_angstrom": [[1.677, 6.755, -15.71], [1.632, 3.25, -15.706], [4.659, 4.909, -15.676], [-1.176, 2.809, -14.865], [0.656, 0.588, -14.378], [-0.215, 5.572, -14.27], [3.616, 2.21, -14.217], [2.66, 5.004, -13.692], [0.982, 2.741, -12.637], [5.581, 1.054, -12.666], [-2.052, 4.477, -12.704], [2.517, 0.489, -12.487], [0.145, 0.172, -11.871], [0.519, 5.266, -11.83], [3.651, 2.82, -11.681], [-0.817, 2.159, -10.637], [4.166, 0.659, -10.531], [1.909, 3.914, -10.43], [4.312, 5.007, -10.242], [1.648, 1.26, -10.068], [-1.836, 3.258, -8.533], [3.819, 6.593, -8.3], [3.848, 0.025, -8.258], [1.896, 3.3, -8.147], [3.927, 4.336, -7.483], [-0.062, 4.432, -7.498], [5.784, 1.133, -7.468], [1.854, 1.005, -7.402], [1.923, 1.11, -5.104], [0.0, 4.442, -5.104], [5.77, 1.11, -5.104], [3.846, 4.442, -5.104], [3.846, 2.221, -4.318], [1.923, 5.552, -4.318], [0.0, 2.221, -4.318], [-1.923, 5.552, -4.318], [3.846, 2.221, -1.963], [1.923, 5.552, -1.963], [0.0, 2.221, -1.963], [-1.923, 5.552, -1.963], [-1.923, 3.331, -1.178], [-3.846, 6.662, -1.178], [1.923, 3.331, -1.178], [0.0, 6.662, -1.178], [-1.923, 3.331, 1.178], [-3.846, 6.662, 1.178], [1.923, 3.331, 1.178], [0.0, 6.662, 1.178], [0.0, 4.442, 1.963], [1.923, 1.11, 1.963], [3.846, 4.442, 1.963], [5.77, 1.11, 1.963], [0.0, 4.442, 4.318], [1.923, 1.11, 4.318], [3.846, 4.442, 4.318], [5.77, 1.11, 4.318], [1.923, 5.552, 5.104], [3.846, 2.221, 5.104], [-1.923, 5.552, 5.104], [0.0, 2.221, 5.104], [-0.02, 2.261, 7.397], [3.853, 2.024, 7.386], [1.861, 5.598, 7.538], [-1.861, 5.438, 7.57], [1.961, 3.25, 7.93], [0.041, 0.066, 8.045], [5.742, 2.874, 8.514], [3.588, 0.113, 8.782], [3.854, 4.426, 9.15], [5.971, 0.073, 10.016], [2.162, 2.514, 10.185], [5.203, 2.4, 10.796], [0.901, 4.631, 10.868], [-3.168, 6.415, 10.91], [-1.519, 4.581, 11.342], [3.388, 0.661, 11.551], [0.262, 2.121, 11.868], [3.238, 4.163, 11.923], [6.061, 0.067, 12.894], [-2.482, 6.267, 13.457], [5.132, 2.835, 13.462], [0.385, 4.473, 13.47], [2.313, 2.293, 13.997], [3.323, 4.97, 14.858], [4.092, 0.1, 14.821], [-0.529, 1.817, 14.837], [-1.554, 4.508, 15.59], [1.276, 3.999, 16.237], [4.267, 2.294, 16.24], [1.326, 0.578, 16.228], [6.126, 0.048, 16.958], [-0.579, 2.823, 17.685], [4.207, 4.495, 17.719], [-0.57, 6.218, 17.705], [2.3, 2.289, 18.399], [5.186, 1.795, 19.162], [0.39, 0.078, 19.119], [1.312, 4.998, 19.144], [-1.535, 4.518, 19.873], [3.295, 0.584, 20.548], [0.386, 2.247, 20.611], [3.273, 3.986, 20.589], [6.146, 0.046, 21.244]]}}], "notes_on_the_results": {"notes": ["in all of its cells the two crystals have mixed, so the interface isn't abrupt: the barrier there is that of the mixed layer found, and not of the contact's own crystal and face, and the interface energy includes the heat of that reaction, as far as this thin cell and short search let it go"]}, "run_times": ["structure search with the learned potential PET-MAD, 2 runs (101 to 103 atoms): 630 to 658 s each on 16 vCPUs (AMD EPYC).", "r²SCAN relaxation in our DFT code, 2 runs (101 to 103 atoms): 97 to 125 s each on 16 vCPUs (AMD EPYC).", "r²SCAN single point in our DFT code (101 atoms): 257 s on 16 vCPUs (AMD EPYC).", "r²SCAN single point in our DFT code (103 atoms): 107 s on 16 vCPUs (AMD EPYC)."]}